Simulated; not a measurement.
{"formula": "CaY2Te4", "space_group": "Imma", "property": "effective masses", "method": {"name": "r²SCAN+rVV10 without spin–orbit coupling or phonons, as the bare bands' conductivity masses, averaged over each edge's carriers at 300 K", "program": "The DFT code and BoltzTraP2 26.3.1", "known_error": "In our tests against HSE06 with spin–orbit coupling, r²SCAN's mean masses were 8% off for the electrons of 12 semiconductors and 13% off for the holes of nine, which were mostly too light."}, "notes": ["A carrier's mass is the harmonic mean over directions.", "The distance to the next band is the least at one k-point, among the states within 0.1 eV of the edge.", "Spin–orbit coupling on its heavy atoms can change the masses markedly.", "The remaining notes are on the crystal's structure and ground state.", "Without spin–orbit coupling, a narrow gap in r²SCAN+rVV10 of a compound of Sb, Te, Hg or Tl can be too wide as well as too narrow.", "With spin–orbit coupling a gap in r²SCAN+rVV10 is usually too narrow, so it needn't be nearer the real one than the gap without."], "values": {"electron_mass_mₑ": 0.38, "electron_masses_by_direction_mₑ": {"along b": 0.26, "along a": 0.28, "along c": 1.9}, "electron_density_of_states_mass_mₑ": 0.5, "effective_density_of_conduction_states_at_300_K_per_cm3": 8.9e+18, "conduction_bottom_at": "Γ", "distance_to_the_next_conduction_band_eV": 0.06, "hole_mass_mₑ": 0.61, "hole_masses_by_direction_mₑ": {"along b": 0.48, "along c": 0.68, "along a": 0.76}, "hole_density_of_states_mass_mₑ": 0.68, "effective_density_of_valence_states_at_300_K_per_cm3": 1.4e+19, "valence_top_at": "Γ", "distance_to_the_next_valence_band_eV": 0.01}, "structure": {"cell": {"a": 8.799, "b": 8.852, "c": 12.258}, "sites": [["Ca", "4a", 0, 0, 0], ["Y", "4b", 0, 0, 0.5], ["Y", "4c", 0.25, 0.25, 0.25], ["Te", "8h", 0, 0.0053, 0.2528], ["Te", "8i", 0.2445, 0.25, 0.5039]], "relaxed_in": "r²SCAN+rVV10", "starting_structure": "a calculated one from the Alexandria database"}, "ground_state": {"method": "r²SCAN+rVV10", "program": "dft", "energy_above_hull_meV_per_atom": 14, "magnetic_order": "none"}, "run_times": {"this_property": ["r²SCAN+rVV10 single point with band energies, 6 runs (14 atoms, 48 k-points): from 11 s (bands at 27 k-points) to 50 s (bands at 255 k-points) on 16 vCPUs (AMD EPYC), summing to 3.1 min.", "BoltzTraP2, band interpolation and Boltzmann transport (14 atoms, 6 bands, 591 irreducible k-points): 11 s on 4 vCPUs (AMD EPYC).", "Together these used 51 vCPU-minutes."]}}